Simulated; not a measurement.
{"formula": "Mg3CdSe4", "space_group": "P-43m", "property": "piezoelectric response", "method": {"name": "r²SCAN+rVV10, from the Berry phases and stresses of strained cells, the Born charges and the vibrations at Γ, at 0 K, with the response to a field in r²SCAN", "program": "dft", "known_error": "In our tests of r²SCAN on three crystals like wurtzite, d₃₃ was 2 to 20% from the measured one, and a soft crystal's coefficients, or those whose electrons' and atoms' parts largely cancel, can be much further off."}, "notes": ["The coefficients are the independent ones of one domain, in Voigt's notation, with x along a and y in the plane of a and b. e is for a held strain, and d for a free crystal.", "The remaining notes are on the crystal's structure and ground state.", "The gap in r²SCAN+rVV10 is typically 20 to 30% too narrow, by our tests."], "structure": {"cell": {"a": 5.97}, "sites": [["Mg", "3c", 0, 0.5, 0.5], ["Cd", "1a", 0, 0, 0], ["Se", "4e", 0.2556, 0.2556, 0.2556]], "relaxed_in": "r²SCAN+rVV10", "starting_structure": "a calculated one, made by putting other elements into a structure from the Materials Project or the Crystallography Open Database and relaxing it with the learned potential PET-OMat"}, "values": {"largest_longitudinal_e_C_per_m2": 0.28, "largest_longitudinal_d_pC_per_N": 5.7, "largest_shear_d_pC_per_N": 9.8, "size_of_hydrostatic_d_pC_per_N": 0.0, "largest_longitudinal_g_mV_m_per_N": 84.8, "largest_thickness_coupling_k2_percent": 1.4, "largest_shear_thickness_coupling_k2_percent": 3.5, "largest_clamped_film_e31f_C_per_m2": 0.25, "largest_harvesting_figure_GPa": 1.0, "e_C_per_m2": {"e14": 0.24}, "d_pC_per_N": {"d14": 9.8}, "elastic_constants_GPa": {"C11": 63.6, "C12": 45.5, "C44": 24.3}}, "ground_state": {"method": "r²SCAN+rVV10", "program": "dft", "energy_above_hull_meV_per_atom": 19, "magnetic_order": "none"}, "notes_on_the_results": {"notes": ["The longitudinal e is largest in size along [111], at +0.28 C/m². Of that, −0.55 comes from the electrons with the atoms held, and +0.83 from the atoms' shifts, to which the vibration at 279 cm⁻¹ (76% Mg and 24% Se, by kinetic energy) gives +0.52.", "A plate's most nearly longitudinal thickness vibration has a coupling k² of up to 1.4%, with the plate's normal along [111]. Along it, the static permittivity with the cell held is 7.3, and the stiffness against stretching is 84 GPa. A shear thickness vibration's k² is up to 3.5%, with the normal along [110]. Its motion is along (x, y, z) = (0.00, 0.00, 1.00), with an e of 0.24 C/m² in size and a stiffness at zero field of 24.3 GPa. The static permittivity along that normal is 7.3.", "In a film that its substrate holds in the plane, the transverse coefficient e₃₁,f, which is the charge on its faces for a stretch in the plane, is up to 0.25 C/m² in size, with the film's normal along [111]. With that normal, e₃₁,f is −0.25 C/m² for any stretch in the plane. Of the −0.25, +0.50 comes from the electrons with the atoms held, and −0.75 from the atoms' shifts, to which the vibration at 279 cm⁻¹ (76% Mg and 24% Se, by kinetic energy) gives −0.48. The harvesting figure e₃₁,f²/ε is up to 1.0 GPa, with the normal along [111], where the film's relative permittivity is 7.4.", "In size, the largest longitudinal d is 5.7 pC/N, along [111]. The largest voltage coefficient g of a plate with electrodes on its faces, which is d over the free crystal's permittivity, both along its normal, is 84.8 mV m/N, along [111]. The largest shear coefficient of any cut is 9.8 pC/N in size, with the field along [001], and the shear in the plane normal to the field. The crystal isn't polar, so an equal pressure on all sides gives no polarisation."]}, "run_times": {"this_property": ["r²SCAN+rVV10 finite-difference Γ-point phonons with their ground state (8 atoms, 5×5×5 k-mesh): 26 s on 16 vCPUs (AMD EPYC).", "r²SCAN DFPT permittivity and Born charges with their ground state (8 atoms, 5×5×5 k-mesh, further k-points of its own for the field's response): 26 s on 4 vCPUs (Intel Xeon 6975P-C).", "r²SCAN+rVV10 single point with Berry-phase polarisation, 3 runs (8 atoms, 5×5×5 k-mesh): 24 to 45 s each on 4 vCPUs (AMD EPYC), summing to 1.9 min.", "Together these used 16 vCPU-minutes."]}}